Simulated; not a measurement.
{"formula": "WMo3", "space_group": "P2/m", "property": "Raman spectrum", "method": {"name": "harmonic modes at Γ, from force constants by perturbation theory in r²SCAN", "program": "The DFT code, with our own scripts for the modes and their symmetries", "known_error": "In our tests on 8 metals, half of 23 measured Raman lines were met within 2.1%, but three were 13 to 15% off."}, "notes": ["The lines' areas aren't calculated.", "The k-points can move a metal's low modes far: in our tests a denser mesh raised one by half in one metal, and made a large imaginary one real in another.", "The values leave out spin–orbit coupling."], "caution": "Some of these results are doubtful; see the notes after them.", "values": {"lines_allowed_by_symmetry": 3, "strongest_line_cm-1": null, "strongest_line_percent_of_area": null, "strongest_line_efficiency_1e-9_per_cm_per_sr": null, "total_efficiency_1e-9_per_cm_per_sr": null, "lines": [{"frequency_cm-1": 197, "symmetry": "Ag", "kinetic_energy_and_motion": "Mo 100%"}, {"frequency_cm-1": 213, "symmetry": "Bg", "kinetic_energy_and_motion": "Mo 100%"}, {"frequency_cm-1": 247, "symmetry": "Ag", "kinetic_energy_and_motion": "Mo 100%"}], "optical_modes_by_where_symmetry_allows_them": {"Raman": "2Ag + Bg", "infrared": "2Au + 4Bu"}}, "structure": {"cell": {"a": 2.733, "b": 4.462, "c": 5.234, "beta": 100.05}, "sites": [["W", "1a", 0, 0, 0], ["Mo", "1g", 0.5, 0, 0.5], ["Mo", "2n", 0.2522, 0.5, 0.7503]], "relaxed_in": "r²SCAN", "starting_structure": "a calculated one from the Alexandria database"}, "ground_state": {"method": "r²SCAN", "program": "dft", "energy_above_hull_meV_per_atom": 4, "magnetic_order": "none"}, "notes_on_the_results": {"notes": ["In r²SCAN the crystal has no gap, so any laser would be in resonance.", "A separate calculation of its harmonic spectrum, by frozen waves, found no imaginary mode at its own wavevectors."]}, "run_times": {"this_property": ["r²SCAN DFPT Γ-point phonons with their ground state (4 atoms, 3,432 k-points): 21 min on 16 vCPUs (Intel Xeon)."]}}